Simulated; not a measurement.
{"formula": "MnV2O4", "space_group": "Fd-3m", "property": "the elastic constants, and the bulk, shear and Young's moduli", "method": {"name": "small strains, starting from the crystal as relaxed in BEEF-vdW", "program": "VASP 6.6.1", "run_in": "BEEF-vdW", "as_run": ["VASP strained the relaxed crystal, in BEEF-vdW."], "in_general": "The cell is strained slightly along each independent direction, its atoms are relaxed, and the elastic constants are read from the stresses, in the ground state's own method and magnetic order. The moduli are Hill's means for a dense polycrystal at 0 K. They say how a perfect crystal gives at first, and nothing of when it yields or breaks. Our DFT code, VASP or ABINIT gives the forces and stresses, and our own scripts fit the constants to them. Outside our DFT code they also relax the atoms, and they correct VASP's stress for its cutoff.", "caveats": ["The ground state's runs didn't search the filling of the open d or f shell, so a state of lower energy, perhaps with a gap, may have been missed."]}, "notes": ["VASP strained the relaxed crystal, in BEEF-vdW."], "structure": {"origin_choice": 2, "cell": {"a": 8.546}, "sites": [["Mn", "8a", 0.125, 0.125, 0.125], ["V", "16d", 0.5, 0.5, 0.5], ["O", "32e", 0.2619, 0.2619, 0.2619]], "relaxed_in": "BEEF-vdW", "starting_structure": "a measured one from the Crystallography Open Database"}, "values": {"bulk_modulus_in_GPa": 160, "shear_modulus_in_GPa": 29, "Young's_modulus_in_GPa": 83}, "notes_on_the_results": {"notes": ["Elastic constants in GPa (atoms relaxed under strains of about 2%): C₁₁ = 182, C₁₂ = 149, C₄₄ = 43.3.", "A polycrystal, by Hill's mean: bulk modulus 160 GPa, shear modulus 29.4 GPa, Young's modulus 83.1 GPa, Poisson's ratio 0.41."]}, "run_times": {"this_calculation": ["The learned potential PET-OMat, finite-difference Hessian to precondition DFT's relaxation, 3 runs (14 atoms): 8 to 9 s each on 4 vCPUs (Intel Xeon), summing to 25 s.", "VASP, BEEF-vdW relaxation in a fixed cell for the elastic constants, 3 runs (14 atoms, 10×10×10 k-mesh, spin-polarised): from 6.8 min (2 steps) to 48 min (5 steps) on 16 vCPUs, summing to 90 min.", "Together these used 24 vCPU-hours."]}}